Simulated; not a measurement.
{"formula": "AgHg2BS4", "space_group": "Pmn2_1", "property": "point defect", "of": {"defect": "N on S's site", "site": ["S", "2a", 0, 0.0816, 0.6084]}, "method": {"name": "DD-RSH-CAM supercell at one k-point, with the atoms held where r²SCAN left them after a search in PBEsol, and corrected for its size", "program": "VASP 6.6.1, with our DFT code for the band gap and the permittivities, and pydefect 0.10.1 for the correction", "known_error": "Four deep acceptors' levels were 0.4 to 1.2 eV deeper than measured."}, "notes": ["VASP then ran DD-RSH-CAM on four of the defect's structures and on the perfect cell, with the atoms held. Those are the states that were stable in r²SCAN or might become so, and the hybrid hasn't tested any other charge. The valence-band top is the perfect cell's highest level, moved by r²SCAN's step from its k-point to the true top, and the gap of 1.9 eV is DD-RSH-CAM's by our DFT code. These values leave out spin–orbit coupling, which narrows the ground state's gap by 0.02 eV. DD-RSH-CAM's share of exact exchange falls from 100% at short range to 12% at long range, which is the inverse of the crystal's electronic permittivity, and is half way between at 0.4 Å.", "Only the nearest neighbours are listed, so longer bonds may be left out.", "The remaining notes are on the crystal's structure and ground state.", "r²SCAN puts Cu's and Ag's filled d levels too high, so such a compound's gap is typically 0.6 to 1.1 eV too narrow, and can close."], "caution": "Some of these results are doubtful; see the notes after them.", "structure": {"cell": {"a": 7.796, "b": 6.621, "c": 6.456}, "sites": [["Ag", "2a", 0, 0.148, 0], ["Hg", "4b", 0.2432, 0.2992, 0.4694], ["B", "2a", 0, 0.8108, 0.4944], ["S", "2a", 0, 0.0816, 0.6084], ["S", "2a", 0, 0.8099, 0.1947], ["S", "4b", 0.2088, 0.6784, 0.5848]], "relaxed_in": "r²SCAN", "starting_structure": "a calculated one from the Alexandria database"}, "values": {"host_band_gap_eV": 1.88, "stable_charges": null, "transition_levels": [{"charges": "+2/+1", "above_valence_band_eV": null, "below_conduction_band_eV": null}, {"charges": "+1/-1", "above_valence_band_eV": null, "below_conduction_band_eV": null}]}, "ground_state": {"method": "r²SCAN", "program": "our DFT code", "energy_above_hull_meV_per_atom": 29, "magnetic_order": "none"}, "notes_on_the_results": {"notes": ["Charges from +3 to −1 were calculated, in a supercell of 64 atoms whose images lie 12.1 Å apart. There, at one mean-value k-point, away from Γ, VASP relaxed 18 defect structures with PBEsol, and then, with r²SCAN, the best at each charge that the defect held. A relaxation stops, often at its first step in the second functional, once it is predicted to gain under 4 meV more in the first or 8 meV in the second, and that gain is counted. One that runs out of steps may have up to 50 meV left. The size correction (after Kumagai and Oba) uses a static permittivity of 14 to 23 by axis. Of three sites it is on the one that is lowest at a charge of −1, by 0.04 and 0.19 eV in PBEsol. Its other charges were started only there, and on another site its levels may differ.", "As the Fermi level rises through the gap, the defect's charge seems to go from +2 to +1, then −1. (+2/+1) isn't settled, and came out 0.85 eV above the valence-band top and 1.02 eV below the conduction-band bottom. (+1/−1) isn't settled: at a charge of 0, the search for a trapped hole found only one that has at most a quarter of its orbital on any one atom, and whose depth this method can't give. Whatever that state's energy, the charges +1 and −1 cross 0.94 eV above the valence-band top and 0.94 eV below the conduction-band bottom, so the acceptor level is at least that deep. The charge of +1 may not be stable at all, since the state at a charge of 0 may lie lower.", "Counting from the valence-band top, the study from r²SCAN's energies, in HSE06's gap of 1.6 eV, has (+3/+2) at 0.18 eV; (+2/−1) unsettled at 0.67 eV. That puts (+3/+2) 1.46 eV below HSE06's conduction-band bottom. Not all of that study's levels are settled.", "At a charge of −1, it has 1 B at 1.46 Å, 2 Hg at 2.20 Å and 1 Ag at 2.28 Å, where S had 1 B at 1.94 Å, 2 Hg at 2.54 Å and 1 Ag at 2.57 Å. At a charge of +1, it has 1 B at 1.47 Å, 1 S at 1.78 Å, 1 Hg at 2.27 Å and 1 Ag at 2.36 Å, where S had 1 B at 1.94 Å, 2 Hg at 2.54 Å and 1 Ag at 2.57 Å (of which 1 Hg is now 3.96 Å away), and lies 0.8 Å off the site. At a charge of +2, with one unpaired electron and 55% of the atoms' spin on one N, it has 1 B at 1.44 Å, 1 S at 1.65 Å and 1 Ag at 2.22 Å, where S had 1 B at 1.94 Å, 2 Hg at 2.54 Å and 1 Ag at 2.57 Å (of which 2 Hg are now 3.97 to 4.81 Å away), and lies 1.7 Å off the site, and one Ag atom has moved 1.2 Å towards the defect's site.", "At a charge of +3, DD-RSH-CAM leaves a force of 1.5 eV/Å, net of any in the perfect cell, on an atom of a localised state that misses being stable by 0.14 eV, so that state might gain up to some tenths of an eV by relaxing."]}, "run_times": {"this_property": ["Our DFT code, r²SCAN DFPT permittivity and Born charges with their ground state (16 atoms, 72 k-points, 180-point k-mesh for the density and further k-points of its own for the field's response): 4.5 min on 4 vCPUs (AMD EPYC 9R45).", "Our DFT code, RPA@r²SCAN dielectric matrix at one q-point with its ground state (16 atoms, 2 k-points, 1,390 empty bands, 150 eV screening cutoff): 33 s on 16 vCPUs (AMD EPYC).", "Our DFT code, DD-RSH-CAM single point (16 atoms, 54 k-points): 3.0 min on 16 vCPUs (AMD EPYC).", "Our DFT code, DD-RSH-CAM's screened stand-in single point with band energies (16 atoms, 54 k-points, bands at 2 k-points): 3.9 min on 16 vCPUs (AMD EPYC).", "Our DFT code, r²SCAN single point (16 atoms, 36 k-points): 16 s on 4 vCPUs (Intel Xeon 6975P-C).", "Our DFT code, HSE06 single point with band energies (16 atoms, 54 k-points, bands at 2 k-points): 3.2 min on 16 vCPUs (AMD EPYC).", "Our DFT code, r²SCAN single point with band energies (16 atoms, 64 k-points, bands at 4 k-points): 21 s on 4 vCPUs (AMD EPYC).", "Our DFT code, r²SCAN DFPT Γ-point phonons, permittivity and Born charges with their ground state (16 atoms, 72 k-points, 294-point k-mesh for the density and further k-points of its own for the field's response): 2.9 min on 16 vCPUs (AMD EPYC).", "Our DFT code, r²SCAN DFPT Γ-point phonons with their ground state (16 atoms, 256 k-points): 3.3 min on 16 vCPUs (AMD EPYC).", "pydefect, finite-size charge corrections, 26 runs: 2 to 4 s each on 4 vCPUs, summing to 73 s.", "Its runs, timed or not, include those on the perfect crystal, and the semilocal search for the defect's structures."]}}